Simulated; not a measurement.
{"formula": "Sr3GaSn3", "space_group": "C2/m", "property": "Mössbauer parameters", "of": {"nucleus": "119Sn"}, "method": {"name": "r²SCAN", "program": "dft", "known_error": "In our tests its isomer shifts missed 27 measured ones by 0.12 mm/s on average, and its splittings were typically a quarter off, and too large for tin(II)."}, "notes": ["The parameters are for atoms at rest. Velocities are for the γ ray of 23.87 keV. The splitting has the sign of eQVzz, for the excited level's tabulated quadrupole moment Q of −132 mb (Stone, IAEA, INDC(NDS)-0833, 2021). A site's number counts its element's sites in the structure's order.", "The isomer shift is against CaSnO₃ or SnO₂, from the density at the nucleus by a straight line that is fitted to the measured shifts of 27 sites. How well it ranks similar crystals hasn't been tested.", "Spin–orbit coupling is left out, which can move the gradients at and beside Sn. In our tests it moved some heavy elements' by next to nothing, and Bi's in Bi₂Se₃ by over half."], "structure": {"cell": {"a": 12.114, "b": 4.939, "c": 15.646, "beta": 108.89}, "sites": [["Sr", "4i", 0.0194, 0, 0.3842], ["Sr", "4i", 0.1038, 0, 0.9222], ["Sr", "4i", 0.2295, 0, 0.2305], ["Ga", "4i", 0.2826, 0, 0.6085], ["Sn", "4i", 0.3417, 0, 0.4498], ["Sn", "4i", 0.3906, 0, 0.9231], ["Sn", "4i", 0.4816, 0, 0.7676]], "relaxed_in": "r²SCAN", "starting_structure": "a calculated one from the Alexandria database"}, "values": {"sites": {"Sn1": {"isomer_shift_mm_per_s": 2.19, "quadrupole_splitting_mm_per_s": -0.69, "Vzz_1e21_V_per_m2": 8.11, "asymmetry": 0.36, "Vzz_axis": "along b"}, "Sn2": {"isomer_shift_mm_per_s": 1.98, "quadrupole_splitting_mm_per_s": 1.64, "Vzz_1e21_V_per_m2": -18.7, "asymmetry": 0.62, "Vzz_axis": "along b"}, "Sn3": {"isomer_shift_mm_per_s": 1.98, "quadrupole_splitting_mm_per_s": 1.74, "Vzz_1e21_V_per_m2": -20.3, "asymmetry": 0.48, "Vzz_axis": "along b"}}, "mean_isomer_shift_mm_per_s": 2.05}, "ground_state": {"method": "r²SCAN", "program": "dft", "energy_above_hull_meV_per_atom": 49, "magnetic_order": "none"}, "notes_on_the_results": {"notes": ["By Löwdin's projections, Sn1's valence shell holds 1.34 s and 2.72 p electrons, of which the p orbital along the axis of Vzz holds 0.84 electrons, and the two across it 0.94 each on average; Sn2's valence shell holds 1.33 s and 2.98 p electrons, of which the p orbital along the axis of Vzz holds 1.19 electrons, and the two across it 0.90 each on average; Sn3's valence shell holds 1.32 s and 2.98 p electrons, of which the p orbital along the axis of Vzz holds 1.19 electrons, and the two across it 0.89 each on average. These counts move charge from anions to cations, so they compare only between sites with like neighbours, and to about 0.03 electron. In our tests such counts followed large changes of a gradient, but not always those of about 10%. In a few test crystals an s electron was worth about +3.6 mm/s of shift, and a p electron −0.4."]}, "run_times": {"this_property": ["r²SCAN single point with electric field gradients, 2 runs (14 atoms): 16 s (240 k-points) and 28 s (432 k-points) on 16 vCPUs (AMD EPYC).", "r²SCAN single point (14 atoms, 240 k-points): 31 s on 16 vCPUs (AMD EPYC).", "Together these used 20 vCPU-minutes."]}}